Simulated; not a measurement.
{"step": "Zr(CH3CH(CH2)CH3)I3* + H* → ZrI3* + CH3CH(CH3)CH3*", "abbreviations": {"CH3CH(CH2)CH3": "isobutyl, C4H9"}, "face": "D0₂₃-ZrAl₃(110)", "about": "Part of a network of reactions for the thermal atomic layer deposition of ZrAl3 on itself. The slab was cut from the crystal at rev-vdW-DF2's lattice (a = 4.007, c = 17.296 Å), and is 8.6 Å thick, with its lowest 57% of atoms held and Al outermost. In rev-vdW-DF2 it had the lowest surface energy of 26 endings of 5 low-index faces that aren't polar, each in its smallest cell, at chemical potentials midway between those of the film's equilibria with its two neighbouring solids. In rev-vdW-DF2's tests of this slab with Cl, CO and an adatom, a finer k-mesh than the energies' moved an energy of adsorption by up to 0.03 eV (1.9%), a wider cell (where the site was the same) by 0.01 eV (0.7%), and more held layers by 0.05 eV (3.6%), where the percentages are of those energies' mean size. The film is taken to be this form of the crystal, though it may grow in another, or be amorphous.", "method": "Plane-wave PAW DFT in our DFT code. rev-vdW-DF2 made the structures and vibrations, from starts that learned potentials proposed, and r²SCAN+rVV10, optB88-vdW and RPBE are single points on those structures. optB88-vdW is close kin to rev-vdW-DF2, so their agreement shows little, and RPBE has no dispersion, so it binds large fragments too weakly. A star marks what is adsorbed. Each fragment is alone in its cell on a clean face, where a film that grows is crowded and rough. Energies are electronic, with no zero-point energy unless they say so. The slab is Al66Zr18, with its lowest 48 atoms held, in a cell of 1.47 nm² by 27.5 Å, with a dipole correction. Its k-mesh is 2×2 shifted for structures and 3×3 shifted for energies, which are extrapolated from a Gaussian smearing of 0.2 eV. Each energy had a search for lower electronic states. rev-vdW-DF2's also tested for a magnet, and the other methods have spin only where it found one. Wavenumbers are with the slab held still, so by the reduced mass the stretch of a bond to one of its atoms is too low, by up to about half where that atom is much the lighter. Reactants and products are each at their lowest found, and apart, from runs that aren't among those timed here. Atoms count as bonded within 1.22 times the sum of their covalent radii plus 0.1 Å, and hollows of different stacking aren't told apart.", "search": "The learned potential PET-MAD began 18 scans and 40 guesses with the bonds half made, and refined the lowest, which it also tried at 24 other places. Another learned potential climbed from 32 copies of the lowest tops. DFT tried 4 of the lowest paths, and a lower one may exist. Moves between sites and conformers are taken to be faster than the step. One calculator jumped between all these structures, which is the likely cause of any warning on its trajectory's energy.", "known_errors": ["Against 15 barriers of small molecules on Ru, Rh, Ir and NiAl, derived from measurements (three are those of functionals that match molecular beams, one of them RPBE), the mean absolute error was 0.41 eV (46% of the mean size) in rev-vdW-DF2, 0.50 (55%) in r²SCAN+rVV10, 0.35 (39%) in optB88-vdW and 0.16 (18%) in RPBE. On average rev-vdW-DF2 put the 7 from the gas 0.56 eV (77%) too low, the 5 splittings on the surface 0.29 eV (31%) too low and the 3 recombinations 0.28 eV (22%) too high. In rev-vdW-DF2, 29 differences between them of over 0.2 eV (0.87 on average) were 58% off, and 86% had the right sign. So rev-vdW-DF2 missed our pass mark (0.2 eV and 25%, with differences under 50% off and 85% right in sign). RPBE met it. Trends between faces are barely tested. No measured case had a halogen, a precursor or a large ligand, or was on Mo or a silicide.", "In all 26 whole reactions that were checked against tabulated enthalpies (of metal halides, carbonyls and RuO₄), all four methods put the way from the gaseous precursor to the film too far uphill, by a mean 1.6 to 1.9 eV a molecule (47% to 57% of the mean size). Their spread doesn't show this error, and how it's shared among the steps is unknown.", "A random 162 steps were searched again on PET-MAD alone, about three times as hard and from another seed. In rev-vdW-DF2 its top was over 0.1 eV lower (about 14% of a typical barrier) in 24, and that much higher in 11. Only 10 of the lower ones were converged saddles that lead to the products, and those were at most 0.5 eV lower.", "As a test of the program alone, VASP made r²SCAN+rVV10 single points on the same structures for 1099 steps of smaller fragments without spin. Its barriers differed from our DFT code's by a mean 0.004 eV (0.6% of their mean size), and by at most 0.03."], "outcome": "The top is a saddle that was converged on DFT's forces, with a negative curvature along its mode. DFT relaxations from its two sides gave the structures before and after it. Those could stop at 0.05 eV/Å, so either may be a shelf and no true minimum.", "top_above_the_reactants_eV": {"rev-vdW-DF2": 0.7, "r²SCAN+rVV10": 0.73, "optB88-vdW": 0.7, "RPBE": 0.52, "range": "0.21 eV, 32% of their mean size (0.03 eV without RPBE)"}, "reaction_energy_eV": {"rev-vdW-DF2": -0.02, "r²SCAN+rVV10": 0.04, "optB88-vdW": -0.05, "RPBE": -0.63, "range": "0.67 eV, 362% of their mean size (0.09 eV without RPBE)", "signs": "differ"}, "rates": {"about": "By transition-state theory, at kT/h over the highest in free energy of the top and the two sides, with no tunnelling, diffusion or count of equivalent paths. Where two fragments meet, a constant is per site, and is to be multiplied by both coverages. The adsorbate's atoms vibrate harmonically on a rigid slab, with imaginary modes and those under 50 cm⁻¹ raised to that, which understates the entropy of what is loosely bound.", "°C": [200, 300, 400], "forward": {"rev-vdW-DF2_zero_point_change_to_the_top_eV": -0.01, "rev-vdW-DF2_prefactor_over_the_top_at_300_°C_per_s": "1.5e+13", "log10_rate_constant_per_s": {"rev-vdW-DF2": [5.7, 7.0, 8.0], "r²SCAN+rVV10": [5.4, 6.8, 7.8], "optB88-vdW": [5.7, 7.1, 8.0], "RPBE": [7.6, 8.6, 9.3], "range": [2.2, 1.8, 1.5], "range_without_RPBE": [0.3, 0.3, 0.2]}}, "backward": {"rev-vdW-DF2_zero_point_change_to_the_top_eV": -0.16, "rev-vdW-DF2_prefactor_over_the_top_at_300_°C_per_s": "6.9e+10", "log10_rate_constant_per_s": {"rev-vdW-DF2": [4.7, 5.8, 6.6], "r²SCAN+rVV10": [5.1, 6.1, 6.8], "optB88-vdW": [4.5, 5.6, 6.4], "RPBE": [0.2, 2.1, 3.4], "range": [4.9, 4.0, 3.4], "range_without_RPBE": [0.6, 0.5, 0.4]}}}, "in_rev-vdW-DF2": {"apart": {"Zr(CH3CH(CH2)CH3)I3*": "Zr to 4 Al and 1 Zr; C to 1 Al; I to 1 Al (×3)", "H*": "H to 2 Al", "ZrI3*": "Zr to 5 Al; I to 1 Al (×3)", "CH3CH(CH3)CH3*": "no bond to the slab"}, "along_the_path": {"before": {"eV_against_the_top_on_the_structures_mesh": -0.44, "parting_Zr1–C2_Å": 2.27, "forming_C2–H18_Å": 2.32, "bonded": "Zr to 3 Al and 1 Zr; I to 1 Al (×2); I to 2 Al; H to 1 Al"}, "top": {"eV_against_the_top_on_the_structures_mesh": 0.0, "parting_Zr1–C2_Å": 2.45, "forming_C2–H18_Å": 1.55, "bonded": "Zr to 3 Al and 1 Zr; I to 1 Al (×2); I to 2 Al; H to 1 Al"}, "after": {"eV_against_the_top_on_the_structures_mesh": -0.71, "parting_Zr1–C2_Å": 4.28, "forming_C2–H18_Å": 1.1, "bonded": "Zr to 4 Al and 1 Zr; I to 1 Al (×3)"}}, "at_the_top": {"bonds_to_the_slab_Å": {"Zr1–Al(s)": [2.81, 3.16, 3.27], "Zr1–Zr(s)": [3.2], "I15–Al(s)": [2.79], "I16–Al(s)": [2.73], "I17–Al(s)": [2.73, 3.25], "H18–Al(s)": [1.9]}, "own_bonds_Å": {"Zr1–C2": 2.45, "C2–C5": 1.53, "C5–C7": 1.53, "C5–C11": 1.53, "Zr1–I15": 2.93, "Zr1–I16": 3.08, "Zr1–I17": 3.1, "Zr1–H18": 1.91}, "bader_charge_e": -1.3, "bader_charges_e": {"Zr1": 1.41, "C2": -0.29, "C5": 0.08, "C7": 0.02, "C11": 0.01, "I15": -0.62, "I16": -0.68, "I17": -0.65}, "work_function_eV": {"clean": 4.21, "with_it": 4.23}, "d_band_centre_of_the_bonded_atoms_when_clean_eV": 1.24, "largest_move_of_a_slab_atom_Å": 0.13, "wavenumbers_cm-1": "859i 20 30 36 54 63 64 70 75 81 87 94 98 111 125 150 164 207 237 241 271 387 402 471 517 805 821 897 925 942 966 1021 1123 1153 1183 1278 1299 1346 1354 1371 1425 1434 1447 1450 1646 2774 2854 2920 2929 2985 2991 2993 2994 3000", "structure_Å": "Zr1 0.00 0.00 1.65; C2 -1.99 -0.45 3.00; H3 -1.95 -1.54 2.93; H4 -1.43 -0.12 3.90; C5 -3.46 -0.02 3.12; H6 -3.95 -0.29 2.15; C7 -4.17 -0.81 4.22; H8 -3.74 -0.58 5.20; H9 -4.09 -1.89 4.05; H10 -5.24 -0.55 4.25; C11 -3.63 1.49 3.31; H12 -4.70 1.75 3.38; H13 -3.15 1.82 4.24; H14 -3.20 2.06 2.48; I15 -0.04 2.77 2.60; I16 2.88 0.18 2.75; I17 0.49 -2.94 2.50; H18 -1.89 0.30 1.65; Zr(s) 0.69 0.10 -1.47; Al(s) 1.27 -2.34 -0.04; Al(s) -1.98 0.70 -0.21; Al(s) 0.12 2.70 -0.19; Al(s) 3.15 -0.34 0.08; Al(s) -0.83 -4.43 -0.06"}}, "run_times": ["a search for a fragment's poses with the learned potential PET-MAD (101 atoms): 752 s on 16 vCPUs (AMD EPYC).", "a search for a step's saddles with the learned potential PET-MAD (102 atoms): 1,340 s on 16 vCPUs (Intel Xeon).", "rev-vdW-DF2 search for a saddle and its ends in our DFT code, with the learned potential PET-MAD choosing the steps, 2 runs (102 atoms): 735 to 1,008 s each on 16 vCPUs (AMD EPYC, Intel Xeon).", "rev-vdW-DF2 relaxation of a slab in our DFT code (84 atoms): 34 s on 16 vCPUs (Intel Xeon).", "rev-vdW-DF2 single point on a slab in our DFT code, with a search for lower electronic states, 3 runs (84 to 102 atoms): 20 to 343 s each on 16 vCPUs (AMD EPYC).", "r²SCAN+rVV10 single point on a slab in our DFT code, with a search for lower electronic states, 2 runs (84 to 102 atoms): 112 to 169 s each on 16 vCPUs (AMD EPYC).", "optB88-vdW single point on a slab in our DFT code, with a search for lower electronic states, 2 runs (84 to 102 atoms): 71 to 144 s each on 16 vCPUs (AMD EPYC, Intel Xeon).", "RPBE single point on a slab in our DFT code, with a search for lower electronic states, 2 runs (84 to 102 atoms): 30 to 58 s each on 16 vCPUs (AMD EPYC, Intel Xeon).", "searches for saddles and their ends with a learned potential, and not DFT (102 atoms): 12 s on one shared H100.", "rev-vdW-DF2 force constants of an adsorbate by finite differences in our DFT code, 3 runs (102 atoms): 575 to 589 s each on 16 vCPUs (AMD EPYC)."]}